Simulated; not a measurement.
{"formula": "MnMoF6", "space_group": "R-3", "property": "band gap", "method": {"name": "HSE06, without phonons or spin–orbit coupling", "program": "dft", "known_error": "In our tests on 44 magnetic insulators of 3d metals, HSE06 missed the measured gap, mostly an edge of absorption, by 0.7 eV on average, and was usually too wide."}, "notes": ["The least direct gap is taken within one spin.", "An atomic sphere holds only a third to three quarters of a 4d or 5d ion's spin.", "Coordinates of k are in the reciprocal axes of the conventional cell.", "The remaining notes are on the crystal's structure and ground state.", "The gap in r²SCAN+U may be too narrow, but a U on Mo or W can also open a gap in a crystal that is really a metal.", "r²SCAN+U can choose the wrong magnetic order, or give one to a crystal that really has none."], "structure": {"cell": {"a": 5.188, "c": 14.522}, "sites": [["Mn", "3a", 0, 0, 0], ["Mo", "3b", 0, 0, 0.5], ["F", "18f", 0.0158, 0.3794, 0.2477]], "relaxed_in": "r²SCAN+U (U = 1.7 eV on Mn and 2.7 eV on Mo)", "starting_structure": "a guess, made by putting other elements into another crystal's structure, and relaxing or resizing it with learned potentials"}, "values": {"band_gap_eV": 2.27, "gap_type": "indirect", "valence_top_at": "zone-boundary point k = (0, 0, 1.5)", "conduction_bottom_at": "Γ", "least_direct_gap_eV": 2.36, "least_direct_gap_at": "zone-boundary point k = (0.5, 0, 0.5)", "sizes_of_the_largest_moments_within_atomic_spheres_μB": {"Mn": 4.27, "Mo": 1.1}}, "ground_state": {"method": "r²SCAN+U", "program": "dft", "energy_above_hull_meV_per_atom": 0, "band_gap_eV": 1.92, "magnetic_order": "ferrimagnetic"}, "notes_on_the_results": {"notes": ["Both edges belong to the minority spin."]}, "run_times": {"this_property": ["HSE06 single point with band energies, 2 runs (8 atoms, 4×4×4 k-mesh, bands at 1 k-point, spin-polarised): 14 to 21 s each on 16 vCPUs (AMD EPYC).", "PBEsol+U single point, 2 runs (8 atoms, 25 k-points, spin-polarised): 5 to 6 s each on 4 vCPUs (AMD EPYC).", "PBEsol+U search for the lowest filling of the orbitals (8 atoms, 25 k-points, spin-polarised, light settings): 16 s on 4 vCPUs (AMD EPYC).", "Together these used 11 vCPU-minutes."]}}